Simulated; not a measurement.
{"formula": "MnPtZn", "space_group": "Imm2", "property": "electric field gradients and quadrupole couplings", "method": {"name": "r²SCAN", "program": "dft", "known_error": "These runs use the DFT code's usual PAW data, as the ground state did."}, "notes": ["The gradients are for atoms at rest. Vzz is the tensor's principal value of largest size. A coupling is the size of eQVzz/h, for the isotope's tabulated quadrupole moment Q (Stone, IAEA, INDC(NDS)-0833, 2021).", "Spin–orbit coupling is left out, which can move the gradients at and beside Pt. In our tests it moved some heavy elements' by next to nothing, and Bi's in Bi₂Se₃ by over half.", "We haven't compared a gradient at Pt with measurement, so the known error doesn't cover it.", "The remaining notes are on the crystal's structure and ground state.", "A non-collinear magnetic order, of which none was calculated, may be lower.", "r²SCAN can give a metal moments that are too large, or that the real one lacks, and can choose the wrong order.", "r²SCAN's large moments on Mn made several metals' volumes over 5% too large in our tests."], "caution": "Some of these results are doubtful; see the notes after them.", "structure": {"cell": {"a": 2.831, "b": 3.739, "c": 8.191}, "sites": [["Mn", "2a", 0, 0, 0], ["Pt", "2a", 0, 0, 0.3357], ["Zn", "2a", 0, 0, 0.6711]], "relaxed_in": "r²SCAN", "starting_structure": "a calculated one from the Alexandria database"}, "values": {"sites": {"Mn": {"Vzz_1e21_V_per_m2": 1.65, "asymmetry": 0.28, "isotope": "55Mn", "quadrupole_coupling_size_MHz": 13.2, "highest_NQR_line_MHz": 3.89}, "Pt": {"Vzz_1e21_V_per_m2": 11.2, "asymmetry": 0.13, "Vzz_axis": "along b"}, "Zn": {"Vzz_1e21_V_per_m2": 2.81, "asymmetry": 0.63, "isotope": "67Zn", "quadrupole_coupling_size_MHz": 8.29, "highest_NQR_line_MHz": 2.33}}}, "ground_state": {"method": "r²SCAN", "program": "dft", "energy_above_hull_meV_per_atom": 36, "magnetic_order": "antiferromagnetic"}, "notes_on_the_results": {"notes": ["By Löwdin's projections in the DFT code, Pt's d orbitals hold 9.22 electrons, and dxy + dx²−y² − (dxz + dyz)/2 − dz² is −0.04, with z along the axis of Vzz. These counts move charge from anions to cations, so they compare only between sites with like neighbours, and to about 0.03 electron. A positive imbalance makes Vzz more positive, but uneven p orbitals, which aren't counted, often outweigh it.", "The gradient at Pt is what is left of large parts that cancel.", "At Mn and Zn, a coarser mesh of k-points may change the gradient by up to a quarter, or by 0.04 × 10²¹ V/m² where it is small.", "The gradients are those of the magnetic state, whose order, uneven filling of the orbitals or slight distortion can give a site a gradient or an asymmetry that the structure's symmetry forbids. Where it makes a site's atoms differ, the largest is given. Vzz runs from +1.52 to +1.65 at Mn and from +2.40 to +2.81 at Zn. An NQR line leaves out the hyperfine field of that order, which would split it.", "The remaining notes are on the crystal's structure and ground state.", "In its magnetic order, a distortion strains the crystal by up to 0.4% and shifts atoms by up to 0.03 Å, which is averaged out in the structure that is given."]}, "run_times": {"this_property": ["r²SCAN single point with electric field gradients (12 atoms, 1,080 k-points, spin-polarised): 2.5 min on 16 vCPUs (Intel Xeon).", "r²SCAN single point with electric field gradients on a coarser k-mesh as a check (12 atoms, 540 k-points, spin-polarised): 83 s on 16 vCPUs (Intel Xeon).", "r²SCAN single point (12 atoms, 1,152 k-points, spin-polarised): 2.2 min on 16 vCPUs (AMD EPYC).", "Together these used 99 vCPU-minutes."]}}